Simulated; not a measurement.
{"formula": "Rb2MnFe(CN)6", "space_group": "R-3m", "property": "refractive index and optical absorption", "method": {"name": "r²SCAN by independent particles, moved to HSE06's gap, without excitons, local fields, phonons or spin–orbit coupling", "program": "dft", "known_error": "In our test on pyrite, in which so large a shift was set by d levels, this method put the edge of absorption over 1 eV too high."}, "notes": ["In a magnet one shift for all transitions is crude, and those within an ion's own shell, which colour many such crystals, are missing.", "The onsets share the error of HSE06's gap. In our tests on 44 magnetic insulators of 3d metals, HSE06 missed the measured gap, mostly an edge of absorption, by 0.7 eV on average, and was usually too wide.", "The remaining notes are on the crystal's structure and ground state.", "r²SCAN can choose the wrong magnetic order, or give one to a crystal that really has none."], "caution": "Some of these results are doubtful; see the notes after them.", "values": {"refractive_index_at_long_wavelengths": 1.69, "electronic_permittivity": 2.86, "refractive_index_at_589_nm": 1.72, "refractive_index_at_589_nm_by_polarisation": {"across c": 1.73, "along c": 1.7}, "birefringence_at_long_wavelengths": 0.023, "birefringence_at_589_nm": 0.025, "abbe_number": 38, "onset_of_direct_absorption_at_1_per_μm_eV": 5.81, "onset_above_band_gap_eV": 0.9, "onset_of_direct_absorption_at_10_per_μm_eV": 5.85, "direct_absorption_at_589_nm_per_μm": 0, "efficiency_of_an_ideal_solar_cell_0.5_μm_thick_by_direct_absorption_percent": 0.0}, "structure": {"cell": {"a": 7.451, "c": 17.841}, "sites": [["Rb", "6c", 0, 0, 0.2412], ["Mn", "3a", 0, 0, 0], ["Fe", "3b", 0, 0, 0.5], ["C", "18h", 0.1193, 0.8807, 0.5597], ["N", "18h", 0.1382, 0.8618, 0.0712]], "relaxed_in": "r²SCAN", "starting_structure": "a calculated one from the Materials Project"}, "ground_state": {"method": "r²SCAN", "program": "dft", "energy_above_hull_meV_per_atom": 40, "magnetic_order": "antiferromagnetic", "kind_of_order_is_decided_in_this_method": false}, "notes_on_the_results": {"notes": ["The shift to HSE06's gap, of 1.94 eV, is probably set by d or f levels. It would then be false for the other transitions, and this spectrum far from the real one.", "Every transition is moved up by 1.94 eV, which makes the least direct gap 4.91 eV, as in HSE06. That is also its band gap.", "The transition across r²SCAN's least direct gap is forbidden or nearly so: its Kane energy 2|p|²/m is under 0.01 eV. The first transition at that point whose mean Kane energy is 1 eV or more lies 1.08 eV higher.", "Direct absorption that is under 1 per μm, but can still matter in a thick piece, begins at the least direct gap of 4.91 eV.", "Some polarisation reaches 1 per μm at 4.94 eV, but from 5.01 to 5.80 eV none does, and only at 5.82 eV do they all. By axis, it is first reached at 5.82 eV across c and 4.94 eV along c. In between, the strongest absorption falls back to 0.00 per μm, at 5.33 eV.", "Up to 12 eV, the mean ε₂, smoothed by 0.1 eV, has 5 peaks, of which the lowest in energy and the most prominent are 3.4 at 6.0 eV, 3.4 at 8.2 eV, 3.7 at 9.1 eV and 3.7 at 10.3 eV.", "A weaker band lies below the main absorption, and the onset at 1 per μm may be either's.", "If this gap lies between the filled and the empty d levels of Fe, HSE06 may overstate it, since in pyrite it sets such levels over 1 eV farther apart than GW does (Zhang and Jiang, 2021, Front. Chem. 9, 747972). The onsets would then be too high, and the index too low.", "The remaining notes are on the crystal's structure and ground state.", "The crystal's relaxation began in space group Fm-3m with 16 atoms in the primitive cell, and didn't keep that symmetry.", "The magnetic order is undecided, since the lowest states are too close to rank with confidence. The spins lie 7.4 Å or more apart and hardly couple, so they would be paramagnetic at all but the lowest temperatures.", "Without a U, the gap in r²SCAN of a compound with moments on an open d shell can be several times too narrow."]}, "run_times": {"this_property": ["HSE06 single point with band energies (32 atoms, 16 k-points, bands at 2 k-points, spin-polarised): 1.8 min on 16 vCPUs (Intel Xeon).", "r²SCAN single point with independent-particle optics (32 atoms, 108 k-points, 236 bands, k·p interpolation between the k-points, spin-polarised): 1.7 min on 16 vCPUs (Intel Xeon).", "r²SCAN single point with independent-particle optics (32 atoms, 108 k-points, 1 k-point for the optics, 75 empty bands, spin-polarised): 35 s on 16 vCPUs (Intel Xeon).", "Together these used 65 vCPU-minutes."]}}